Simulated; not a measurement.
{"property": "XPS core-level shifts at a defect", "host": "α-quartz SiO₂", "formula": "SiO2", "space_group": "P3_221", "defect": "B on a site of Si next to an interstitial H", "symbol": "B_Si–H_i(0)", "charge": 0, "series": ["Core-level shifts of B in α-quartz SiO₂", "Core-level shifts of the host's atoms around a guest on a site of Si next to an interstitial H in α-quartz SiO₂"], "method": "Every value is calculated by DFT, and not measured, in the plane-wave PAW program VASP 6.6.1. The cell has 144 sites, on a lattice from r²SCAN in our DFT code, with one mean-value k-point, a cutoff of 410 eV and the PAW files B_GW, H, O and Si_GW. The start is the lowest state of this charge in an earlier search of many sites, shapes and spins, in r²SCAN and HSE06. Its relaxation is in the meta-GGA r²SCAN, as a closed shell. That state's bonds, charges and core levels are used to choose at most three atoms, within 5.5 Å of the defect. On that structure, r²SCAN, the screened hybrid HSE06 and the GGA PBEsol give each one's binding energy as the difference of two total energies (ΔSCF), without and with a whole core hole. Its electron leaves the cell, the valence electrons relax, and the atoms and the other core electrons are held. The hole has no spin, and there is no spin–orbit coupling. Such an energy holds a constant of the PAW file, so only its shift is given, from a reference in the same supercell. Our own code aligns each cell with the perfect one by its far atoms' core levels, and takes out the potential of a charged defect's images, as Kumagai and Oba's point charges (Phys. Rev. B 89, 195205) in the crystal's calculated static permittivity. Bader charges are from critic2, with the smooth valence density summed in the whole density's basins, so they can differ from all-electron ones. The warm-ups start from neutral atoms' density, which in a charged cell draws a harmless warning from VASP's mixer (BRMIX).", "definitions": "A positive shift is to a higher binding energy. It's that between two peaks of one sample, with one Fermi level, in the limit of few defects. A defect that moves the Fermi level also moves all the peaks together, which isn't counted. A charged defect's own potential is counted, with no screening by free carriers or by a nearby defect of the other sign. The initial-state part is from the Kohn–Sham core level in the ground state, and the screening part is the rest, which is negative where the electrons screen the hole better than at the reference. The final state is the one that an SCF with a closed shell reached, and there are no satellites, widths or intensities. Few atoms lie beside a dilute defect, so a shift doesn't show that its peak could be seen. A small v is a vacancy.", "lab_check": "This method missed its lab check, whose mark was a mean miss of 25%. On 36 shifts of a host's atom with one or two known bonds changed, r²SCAN's mean miss was 0.63 eV, or 56% of the measured shifts' mean size (59% in HSE06 and 52% in PBEsol). Of the 34 that were measured at 0.3 eV or more, it gave 33 the right sign and 1 almost no shift, but it gave the smaller shift of Si–H in silicon the wrong sign. All are lines of O, C, Si, Ge or As, so no metal's line was checked, and none was measured at a lone defect in a bulk crystal. They are of the same bond at a surface, at an interface or in a film, where its strain, screening and charge differ. Our shift was too large in 13 of the 14 where our defect was charged (mostly O–H), and too small in 15 of the 22 where it was neutral. On 6 shifts between two forms of a guest, mostly in heavily doped or implanted samples, r²SCAN's mean miss was 2.55 eV (89%), with every sign right. Most of that miss is from two shifts in SiO₂ between forms of opposite charge, which it made about 2.5 times too large.", "known_error": "In our tests in r²SCAN, a cell about twice as large moved 35 shifts at 16 charged defects by a mean 0.02 eV (1.5% of their mean size) and at most 0.08, and 12 shifts at 6 neutral ones by a mean 0.04 eV (6%) and at most 0.15, at a deep defect in silicon. A cutoff of 600 eV with harder PAW files for the light elements moved 20 shifts by a mean 0.01 eV (0.7%). Like atoms' core levels in the perfect cells differ by up to 0.04 eV, and mostly by under 0.01, so a shift of under 0.1 eV means little. Searching 61 defects again, with three times the random moves, found a lower state at 7 of their 183 stable charges (4%).", "notes": ["H has no core level.", "In our test on one pair of gas molecules, the frozen core of this PAW file for B made the B 1s shift 7% larger than all-electron ΔSCF's in PySCF."], "lines": [{"line": "B 1s", "atom": "B1", "which": "the defect's own B", "neighbours_in_r²SCAN": "3 O at 1.37 to 1.38 Å", "Bader_charge_in_r²SCAN_e": 2.4, "against": "the line of B_Si(-1) in the same crystal", "shift_eV": {"r²SCAN": 1.55, "HSE06": 1.61, "PBEsol": 1.42}, "agreement_between_methods": "The three methods agree on the sign. They span 0.19 eV, or 12% of their mean size.", "parts_in_r²SCAN_eV": {"initial_state": 1.52, "screening": 0.03}, "alignment_and_images_included_in_r²SCAN_eV": 0.74, "reference_sites_in_r²SCAN": [{"neighbours": "4 O at 1.47 to 1.48 Å", "Bader_charge_e": 2.43}]}, {"line": "O 1s", "atom": "O3", "which": "an O that is bonded to H, and is on or near a site of its own, 1.0 Å from the nearest part of the defect", "neighbours_in_r²SCAN": "1 H at 0.97 Å and 1 Si at 1.63 Å", "Bader_charge_in_r²SCAN_e": -1.48, "against": "the line of O in the perfect crystal", "shift_eV": {"r²SCAN": 0.28, "HSE06": 0.29, "PBEsol": 0.23}, "agreement_between_methods": "The three methods agree on the sign. They span 0.06 eV, or 22% of their mean size.", "parts_in_r²SCAN_eV": {"initial_state": 0.04, "screening": 0.24}, "alignment_and_images_included_in_r²SCAN_eV": -0.05, "reference_sites_in_r²SCAN": [{"neighbours": "2 Si at 1.61 to 1.62 Å", "Bader_charge_e": -1.62}]}, {"line": "O 1s", "atom": "O8", "which": "of the O at and around the defect, the one with the largest initial-state shift, which is on or near a site of its own, 2.3 Å from the nearest part of the defect", "neighbours_in_r²SCAN": "2 Si at 1.63 Å", "Bader_charge_in_r²SCAN_e": -1.62, "against": "the line of O in the perfect crystal", "shift_eV": {"r²SCAN": 0.21, "HSE06": 0.22, "PBEsol": 0.22}, "agreement_between_methods": "The three methods agree on the sign. They span 0.01 eV, or 5% of their mean size.", "parts_in_r²SCAN_eV": {"initial_state": 0.3, "screening": -0.09}, "alignment_and_images_included_in_r²SCAN_eV": -0.05, "reference_sites_in_r²SCAN": [{"neighbours": "2 Si at 1.61 to 1.62 Å", "Bader_charge_e": -1.62}]}], "structure_in_r²SCAN": {"shape": "One B lies 0.61 Å from a 4-fold site of Si, with 3 O at 1.37 to 1.38 Å. One H lies between the sites, with 1 O at 0.97 Å. Those two atoms are 2.67 Å apart.", "largest_force_eV_per_Å": 0.02, "triplet_above_the_closed_shell_at_this_structure_and_k_point_eV": 6.89, "nearest_and_most_shifted_atoms": {"columns": "atom, x, y and z (Å from the defect's middle), Bader charge (e), and initial-state shift (eV; B 1s, O 1s and Si 2p) from its own site in the perfect crystal, or for one of the defect's own atoms from its reference", "rows": ["B1 -1.159 0.151 -0.643 +2.40 +1.52", "H2 1.159 -0.150 0.643 +0.69 –", "O3 0.403 -0.628 1.016 -1.48 +0.04", "O4 -1.750 0.994 0.257 -1.61 -0.13", "O5 -1.752 -1.055 -0.905 -1.60 -0.16", "O6 -0.079 0.541 -1.416 -1.61 -0.03", "Si7 0.748 -2.105 1.599 +3.23 -0.11", "O8 3.116 0.961 0.449 -1.62 +0.30", "O9 2.227 -2.010 2.238 -1.62 -0.05", "O10 3.177 -1.278 -0.859 -1.62 +0.13", "Si11 0.573 1.885 -2.032 +3.23 +0.01", "Si12 -1.796 -2.229 -2.018 +3.23 -0.05", "Si13 -1.779 2.050 1.471 +3.23 +0.02", "O14 2.139 1.653 2.775 -1.62 +0.06", "O15 -2.806 1.587 -2.656 -1.61 +0.03", "Si16 4.116 -0.150 -0.188 +3.23 +0.17", "Si17 3.118 2.132 1.584 +3.23 +0.13", "O18 5.026 -0.757 1.001 -1.61 +0.11"]}, "references": {"B_Si(-1)": "One B lies on a 4-fold site of Si, with 4 O at 1.47 to 1.48 Å."}, "primitive_cell_Å": ["4.9192 0.0000 0.0000", "-2.4596 4.2602 0.0000", "0.0000 0.0000 5.4160"], "supercell_matrix": [[-2, 1, 0], [-2, -3, 0], [2, 1, 2]], "nearest_image_Å": 13}, "run_times": ["r²SCAN relaxation in VASP, with core levels and a triplet's single point (145 atoms): 794 s on 16 vCPUs (Intel Xeon).", "r²SCAN relaxation of the perfect cell in VASP, with core levels and Bader charges (144 atoms): 271 s on 16 vCPUs (Intel Xeon).", "r²SCAN relaxation in VASP, with core levels, a triplet's single point and Bader charges (144 atoms): 1,064 s on 16 vCPUs (AMD EPYC).", "r²SCAN single point in VASP, and its Bader charges in critic2, 3 runs (144 to 145 atoms): 191 to 234 s each on 16 vCPUs (AMD EPYC).", "r²SCAN single points without a core hole and with each, in VASP, from a semilocal warm-up, 3 runs (144 to 145 atoms): 248 to 858 s each on 16 vCPUs (AMD EPYC).", "HSE06 single point without a core hole, in VASP, from a semilocal warm-up, 3 runs (144 to 145 atoms): 608 to 777 s each on 16 vCPUs (AMD EPYC).", "HSE06 single point with a core hole, in VASP, from a semilocal warm-up, 5 runs (144 to 145 atoms): 542 to 1,044 s each on 16 vCPUs (AMD EPYC).", "PBEsol single points without a core hole and with each, in VASP, from a semilocal warm-up, 3 runs (144 to 145 atoms): 157 to 294 s each on 16 vCPUs (AMD EPYC).", "PBEsol single point without a core hole, in VASP, from a semilocal warm-up (144 atoms): 74 s on 16 vCPUs (Intel Xeon)."]}